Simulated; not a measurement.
{"formula": "VSiTe3", "space_group": "P-1", "property": "electric field gradients and quadrupole couplings", "method": {"name": "r²SCAN+rVV10", "program": "dft", "known_error": "In our tests on 74 crystals, none a known magnet or with a U, 83 quadrupole couplings lay typically 10% from the measured ones, but small ones can be far off, and in four salts with nearly degenerate d orbitals Fe's Mössbauer splittings were mostly 1.6 to 3 times too large."}, "notes": ["The gradients are for atoms at rest. Vzz is the tensor's principal value of largest size. A coupling is the size of eQVzz/h, for the isotope's tabulated quadrupole moment Q (Stone, IAEA, INDC(NDS)-0833, 2021). A site's number counts its element's sites in the structure's order.", "Spin–orbit coupling is left out, which can move the gradients at and beside Te. In our tests it moved some heavy elements' by next to nothing, and Bi's in Bi₂Se₃ by over half.", "The gradients are those of the magnetic state, whose order, uneven filling of the orbitals or slight distortion can give a site a gradient or an asymmetry that the structure's symmetry forbids. Where it makes a site's atoms differ, the largest is given. An NQR line leaves out the hyperfine field of that order, which would split it.", "The remaining notes are on the crystal's structure and ground state.", "r²SCAN+rVV10 can give a metal moments that are too large, or that the real one lacks, and can choose the wrong order."], "caution": "Some of these results are doubtful; see the notes after them.", "values": {"sites": {"V": {"Vzz_1e21_V_per_m2": -3.95, "asymmetry": 0.41, "Vzz_axis": "at 79° to its shortest bond (to Te)", "isotope": "51V", "quadrupole_coupling_size_MHz": 4.97, "highest_NQR_line_MHz": 1.05}, "Si": {"Vzz_1e21_V_per_m2": -2.95, "asymmetry": 0.33}, "Te1": {"Vzz_1e21_V_per_m2": 36.7, "asymmetry": 0.2}, "Te2": {"Vzz_1e21_V_per_m2": 32.4, "asymmetry": 0.28}, "Te3": {"Vzz_1e21_V_per_m2": 36.3, "asymmetry": 0.25}}}, "structure": {"cell": {"a": 6.815, "b": 6.821, "c": 7.806, "alpha": 64.31, "beta": 64.74, "gamma": 61.28}, "sites": [["V", "2i", 0.1554, 0.154, 0.0022], ["Si", "2i", 0.4419, 0.4454, 0.1684], ["Te", "2i", 0.0584, 0.4156, 0.2503], ["Te", "2i", 0.2373, 0.9394, 0.7358], ["Te", "2i", 0.4198, 0.7732, 0.25]], "relaxed_in": "r²SCAN+rVV10", "starting_structure": "a calculated one from the Alexandria database"}, "ground_state": {"method": "r²SCAN+rVV10", "program": "dft", "energy_above_hull_meV_per_atom": 25, "magnetic_order": "ferromagnetic", "kind_of_order_is_decided_in_this_method": false}, "notes_on_the_results": {"notes": ["By Löwdin's projections, V's d orbitals hold 3.77 electrons, and dxy + dx²−y² − (dxz + dyz)/2 − dz² is −0.27, with z along the axis of Vzz. These counts move charge from anions to cations, so they compare only between sites with like neighbours, and to about 0.03 electron. A positive imbalance makes Vzz more positive, but uneven p orbitals, which aren't counted, often outweigh it.", "At Si, Te1, Te2 and Te3, a coarser mesh of k-points may change the gradient by up to a quarter, or by 0.04 × 10²¹ V/m² where it is small.", "The remaining notes are on the crystal's structure and ground state.", "The crystal's relaxation began in space group R-3 with 10 atoms in the primitive cell, and didn't keep that symmetry.", "The magnetic order is undecided, since the lowest states are too close to rank with confidence."]}, "run_times": {"this_property": ["r²SCAN+rVV10 single point with electric field gradients, 2 runs (20 atoms, spin-polarised): 5.2 min (192 k-points) and 29 min (384 k-points) on 16 vCPUs (AMD EPYC).", "r²SCAN+rVV10 single point (20 atoms, 200 k-points, spin-polarised): 3.9 min on 16 vCPUs (AMD EPYC).", "Together these used 10 vCPU-hours."]}}